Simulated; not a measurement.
{"formula": "ZnHPO4·H2O", "space_group": "P-1", "property": "relaxed structure and formation energy", "method": {"name": "r²SCAN+rVV10", "program": "dft", "known_error": "On layered crystals in our tests, it missed measured formation enthalpies by 0.08 eV per atom and volumes by 1.9% on average. Its competing phases and elements may have used any of our builds. Put on one zero, their energies agreed within 0.13 meV per atom in nine of ten, but about one magnetic run in fifty ended in another state."}, "notes": ["The hull is built from a list of measured and predicted phases of these elements, in the same method. Most of those were relaxed by a learned potential and then loosely by DFT, which in a few left the potential's cell as it was.", "The formation energy leaves out zero-point energy, which matters with so much hydrogen.", "A label such as Zn1 counts that element's sites, in the structure's order.", "The formation energy is relative to hcp Zn, H₂ molecules, black P (measured enthalpies usually start from red P or else from white P, which lies higher) and O₂ molecules.", "Our list of phases has no other structure of this formula, so none was compared.", "The gap in r²SCAN+rVV10 is typically 20 to 30% too narrow, by our tests."], "values": {"formation_energy_eV_per_atom": -1.718, "energy_above_hull_meV_per_atom": 0, "cohesive_energy_eV_per_atom": 4.37, "band_gap_eV": 4.92, "gap_is_direct": false, "least_direct_gap_eV": 5.06, "density_g_per_cm3": 3.18, "volume_Å3_per_atom": 9.35, "magnetic_order": "none", "dimensions_of_bonding": 2, "is_polar": false, "nearest_neighbours_Å": {"H–O": 0.97, "P–O": 1.52, "Zn–O": 1.98}, "neighbours": {"Zn1": "6 O (5 at 1.98 to 2.16 and 1 at 2.46 Å) [ZnO₆ octahedron, uneven bonds, angles 72 to 111°]", "Zn2 and Zn3": "6 O at 1.99 to 2.32 Å [ZnO₆ octahedron, uneven bonds, angles 73 to 109°]", "H1, H3, H7 and H9": "1 O at 0.99 to 1.01 Å, facing 1 O at 1.54 to 1.69 Å (O–H···O 162 to 173°)", "H2": "1 O at 0.97 Å, facing 1 O at 2.04 Å (O–H···O 133°)", "H4, H6 and H8": "1 O at 0.97 to 0.98 Å, facing 1 O at 1.88 to 1.94 Å (O–H···O 147 to 166°)", "H5": "1 O at 1.03 Å, facing 1 O at 1.49 Å (O–H···O 178°)", "P1, P2 and P3": "4 O at 1.52 to 1.59 Å", "O1, O5, O10, O11 and O14": "1 P at 1.52 to 1.54 Å and 2 Zn at 2.01 to 2.26 Å", "O2 and O9": "2 H at 0.97 to 1.00 Å (104 to 108° apart) and 1 Zn at 2.02 to 2.16 Å", "O3": "1 P at 1.52 Å and 2 Zn at 1.98 and 2.32 Å", "O4 and O12": "1 P at 1.52 to 1.53 Å and 1 Zn at 1.99 to 2.00 Å (P–O–Zn 129 to 135°)", "O6, O8 and O13": "1 H at 1.00 to 1.03 Å and 1 P at 1.58 to 1.59 Å", "O7": "2 H at 0.98 and 0.99 Å (107° apart) and 2 Zn at 2.07 and 2.46 Å (Zn–O–Zn 94°)", "O15": "1 H at 1.49 Å (bonded to another atom) and 1 P at 1.54 Å"}, "shortest_distances_of_other_pairs_Å": {"Zn–Zn": 3.03}, "lowest_mixture_of_other_formulas": [{"formula": "Zn(H2PO4)2·2H2O", "space_group": "P2_1/c", "share_of_atoms": 0.42, "formation_energy_eV_per_atom": -1.606, "structure_is_from": "the Materials Project"}, {"formula": "Zn3(PO4)2·4H2O", "space_group": "P-1", "share_of_atoms": 0.375, "formation_energy_eV_per_atom": -1.658, "structure_is_by_analogy": true}, {"formula": "Zn7(HPO4)4(PO4)2", "space_group": "P-1", "share_of_atoms": 0.205, "formation_energy_eV_per_atom": -2.048, "structure_is_by_analogy": true}], "energy_above_that_mixture_meV_per_atom": -1}, "structure": {"cell": {"a": 6.389, "b": 7.648, "c": 12.286, "alpha": 72.59, "beta": 80.38, "gamma": 81.11}, "sites": [["Zn", "2i", 0.0043, 0.0542, 0.3016], ["Zn", "2i", 0.1413, 0.675, 0.9471], ["Zn", "2i", 0.3476, 0.8828, 0.0905], ["H", "2i", -0.0008, 0.79, 0.5286], ["H", "2i", 0.1802, 0.2867, 0.369], ["H", "2i", 0.1783, 0.5235, 0.7758], ["H", "2i", 0.2752, 1.0151, 0.5128], ["H", "2i", 0.3019, 0.2954, 0.6953], ["H", "2i", 0.3436, 0.6678, 0.7527], ["H", "2i", 0.3611, 0.4076, 0.4971], ["H", "2i", 0.3779, 0.0602, 0.6045], ["H", "2i", 0.3511, 0.4996, 0.2106], ["P", "2i", 0.1501, 0.1362, 0.8652], ["P", "2i", 0.3141, 0.6798, 0.3656], ["P", "2i", 0.3444, 0.287, 0.1132], ["O", "2i", 0.0624, 0.8115, 0.0675], ["O", "2i", 0.0968, 0.1832, 0.4043], ["O", "2i", 0.1408, 0.9708, 0.822], ["O", "2i", 0.1216, 0.8083, 0.3966], ["O", "2i", 0.1616, 0.4058, 0.0496], ["O", "2i", 0.1809, 0.3118, 0.7589], ["O", "2i", 0.1947, 0.6468, 0.7816], ["O", "2i", 0.2715, 0.4758, 0.4345], ["O", "2i", 0.3019, 0.9668, 0.5928], ["O", "2i", 0.2814, 0.0925, 0.1758], ["O", "2i", 0.3321, 0.0994, 0.9379], ["O", "2i", 0.3416, 0.6841, 0.2387], ["O", "2i", 0.3719, 0.3632, 0.2165], ["O", "2i", 0.4446, 0.7102, 0.966], ["O", "2i", 0.4796, 0.2797, 0.6019]], "relaxed_in": "r²SCAN+rVV10", "before_relaxation": {"source": "a calculated one from the Materials Project", "space_group": "P-1", "cell": {"a": 6.51, "b": 7.79, "c": 12.36, "alpha": 74.38, "beta": 81.93, "gamma": 81.71}, "sites": [["Zn", "2i", 0.0254, 0.0625, 0.2999], ["Zn", "2i", 0.139, 0.6705, 0.9495], ["Zn", "2i", 0.3521, 0.8854, 0.0908], ["H", "2i", 0.0092, 0.7852, 0.5259], ["H", "2i", 0.1631, 0.3129, 0.3806], ["H", "2i", 0.1657, 0.5106, 0.78], ["H", "2i", 0.2618, 0.9891, 0.5143], ["H", "2i", 0.294, 0.2893, 0.6966], ["H", "2i", 0.3185, 0.6623, 0.7526], ["H", "2i", 0.3487, 0.4234, 0.4961], ["H", "2i", 0.3567, 0.0513, 0.6039], ["H", "2i", 0.3631, 0.5016, 0.2091], ["P", "2i", 0.1456, 0.1309, 0.8654], ["P", "2i", 0.3307, 0.6901, 0.365], ["P", "2i", 0.3517, 0.2909, 0.1122], ["O", "2i", 0.0619, 0.8151, 0.068], ["O", "2i", 0.0922, 0.2034, 0.4069], ["O", "2i", 0.1315, 0.9674, 0.8206], ["O", "2i", 0.1571, 0.8305, 0.3965], ["O", "2i", 0.1669, 0.4089, 0.0524], ["O", "2i", 0.1761, 0.3016, 0.7617], ["O", "2i", 0.1766, 0.6354, 0.7852], ["O", "2i", 0.2641, 0.4981, 0.4329], ["O", "2i", 0.283, 0.9551, 0.5949], ["O", "2i", 0.2893, 0.1008, 0.1729], ["O", "2i", 0.3281, 0.0951, 0.9381], ["O", "2i", 0.3496, 0.691, 0.239], ["O", "2i", 0.3903, 0.3679, 0.2145], ["O", "2i", 0.4437, 0.7116, 0.967], ["O", "2i", 0.4567, 0.2876, 0.5999]]}}, "notes_on_the_results": {"notes": ["DFT reaches this structure both by itself and after a learned potential has taken the relaxation's first steps. No distortion of lower symmetry was looked for, except any that an order of spins or orbitals brings, so the crystal may be unstable against one.", "Through its 6 O, Zn1 shares an edge with 1 Zn, and corners with 1 Zn (Zn–O–Zn 112°) and 3 P. Through its 6 O, Zn2 shares edges with 3 Zn, and corners with 5 P. Through its 6 O, Zn3 shares edges with 2 Zn, and corners with 1 Zn (Zn–O–Zn 112°) and 6 P. Through their 4 O, P1 and P3 each share corners with 6 Zn. Through its 4 O, P2 shares corners with 2 Zn.", "The strongest bonds, judged by their lengths, form layers, and the shortest contact between those is H–O at 1.59 Å. Between atoms other than H it is O–O at 2.59 Å.", "The relaxed crystal is itself among the listed phases, one from the Materials Project, and the Materials Project or the COD lists a sample in its space group.", "No moments survive from a start with parallel spins.", "The band gap is indirect, from a point near k = (0.4, 0.25, 0.26) to Γ. The least direct gap lies at Γ. Here k is in the reciprocal axes of the conventional cell."]}, "run_times": {"relaxation_and_ground_state": ["The learned potential PET-MAD, first guess at the structure, which DFT may not use (60 atoms): 29 s on 4 vCPUs (AMD EPYC).", "r²SCAN+rVV10 single point, 2 runs (60 atoms, 18 k-points, spin-polarised): 12 to 18 s each on 16 vCPUs (AMD EPYC).", "r²SCAN+rVV10 relaxation, 3 runs (60 atoms): from 22 s (18 k-points, 8 steps) to 38 s (84 k-points, 2 steps) on 16 vCPUs (AMD EPYC), summing to 85 s.", "r²SCAN+rVV10 single point with band energies, 2 runs (60 atoms, 18 k-points): 23 s (bands at 30 k-points) and 46 s (bands at 104 k-points) on 16 vCPUs (AMD EPYC).", "Together these used 51 vCPU-minutes."]}}